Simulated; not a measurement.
{"formula": "Ti5CuSb2", "space_group": "I4/mcm", "property": "surface energy and work function", "of": {"face": "(1 0 1)", "termination": "Ti, with Sb at 0.42 Å beneath it as cut"}, "method": {"name": "r²SCAN on a slab", "program": "dft", "known_error": "In our r²SCAN tests on four faces of Fe and Ni, work functions were 0.25 to 1.0 eV too low, and Fe's mean surface energy matched measurement; other magnets' are untested."}, "notes": ["Those differ slightly, which adds to the error of any difference between the runs, and can by itself fail a check.", "The slab was started in the crystal's magnetic order, and no other was tried at the face.", "The surface stress is rough: in our test on one face of a metal, it went from 0.8 to 1.9 N/m with the mesh and the thickness.", "The moments are sizes, for each element's outermost atoms, however deep those lie. Each is within a sphere whose radius is about 0.4 of its atom's shortest bond, so a change in that bond at the face changes the value by that alone.", "The cut breaks 24.8 Ti–Ti (2.56 to 3.34 Å), 19.8 Ti–Sb (2.74 to 3.01 Å), 6.6 Ti–Cu (2.68 Å) and 1.7 Cu–Cu (2.56 Å) bonds per nm², for the two new faces together.", "The slab is bare and stoichiometric. A learned potential (PET-OMat) chose its cut and starting positions, from which r²SCAN relaxed it. A reconstruction may have been missed, and no other thickness was tried.", "The values leave out spin–orbit coupling."], "caution": "The crystal's structure or ground state is in some doubt; see the notes after the results.", "values": {"surface_energy_J_per_m2": 1.53, "work_function_eV": 3.77, "tensile_surface_stress_averaged_over_directions_N_per_m": 1.1, "outer_atoms_move_out_from_slab_middle_A": {"Ti": -0.33}, "moment_within_spheres_of_topmost_atoms_μB": {"Ti": 0.9}, "their_moment_within_spheres_in_the_crystal_μB": {"Ti": 0.37}}, "structure": {"cell": {"a": 10.418, "c": 5.123}, "sites": [["Ti", "4b", 0, 0.5, 0.25], ["Ti", "16k", 0.0735, 0.2135, 0], ["Cu", "4a", 0, 0, 0.25], ["Sb", "8h", 0.1641, 0.6641, 0]], "relaxed_in": "r²SCAN", "starting_structure": "a calculated one from the Materials Project", "slab": {"atoms": 96, "thickness_A": 13.8, "surface_cell": {"a": 10.42, "b": 11.61, "gamma": 90.0}}}, "ground_state": {"method": "r²SCAN", "program": "dft", "energy_above_hull_meV_per_atom": 17, "magnetic_order": "antiferromagnetic"}, "notes_on_the_results": {"notes": ["The remaining notes are on the crystal's structure and ground state.", "DFT often gives a metal weak moments that the real one lacks, so this one's may not be real."]}, "run_times": {"this_property": ["The learned potential PET-OMat, first guess at the structure, which DFT may not use (32 atoms): 9 s on 4 vCPUs (AMD EPYC).", "The learned potential PET-OMat, screening and relaxations of candidate slabs, 3 runs (at most 96 atoms): from 58 s (1 face) to 1.9 min (7 faces) on 16 vCPUs, summing to 4.1 min.", "r²SCAN relaxation in a fixed cell (32 atoms, 32 k-points, spin-polarised, cell with vacuum, 5 steps): 2.7 min on 16 vCPUs (AMD EPYC).", "r²SCAN relaxation in a fixed cell (64 atoms, 24 k-points, spin-polarised, cell with vacuum, 6 steps): 14 s on one H100 GPU.", "r²SCAN single point, 3 runs (spin-polarised): from 91 s (32 atoms, 66 k-points, cell with vacuum) to 4.7 min (64 atoms, 44 k-points, cell with vacuum) on 16 vCPUs, summing to 11 min.", "r²SCAN single point, 2 runs (32 atoms, spin-polarised): 7 s (462 k-points) and 8 s (396 k-points) on one H100 GPU.", "r²SCAN relaxation in a fixed cell (64 atoms, 24 k-points, spin-polarised, cell with vacuum, 6 steps): 5.2 min on one H100 GPU.", "r²SCAN single point (64 atoms, 44 k-points, spin-polarised, cell with vacuum): 74 min on 32 vCPUs (Intel Xeon).", "r²SCAN relaxation in a fixed cell (96 atoms, 16 k-points, spin-polarised, cell with vacuum, 6 steps): 13 min on 16 vCPUs (AMD EPYC).", "r²SCAN single point (96 atoms, 30 k-points, spin-polarised, cell with vacuum): 12 min on 16 vCPUs (AMD EPYC).", "Together these used 51 vCPU-hours and 5.6 min of an H100.", "These runs were for 4 cuts of its faces together."]}}